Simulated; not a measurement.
{"formula": "Bi4CuTe7", "space_group": "P-3m1", "property": "relaxed structure and formation energy", "method": {"name": "r²SCAN+rVV10", "program": "dft", "known_error": "On layered crystals in our tests, it missed measured formation enthalpies by 0.08 eV per atom and volumes by 1.9% on average. Its competing phases and elements may have used any of our builds. Put on one zero, their energies agreed within 0.13 meV per atom in nine of ten, but about one magnetic run in fifty ended in another state."}, "notes": ["A learned potential took the relaxation's first steps, and DFT finished it. No distortion of lower symmetry was looked for, except any that an order of spins or orbitals brings, so the crystal may be unstable against one.", "The values with spin–orbit coupling rest on a further run, with no atom moved. All the others leave it out. In our tests on four compounds of Pb, formation energies lay 0.12 eV per atom below measured enthalpies on average without the coupling, and 0.03 below with it.", "The hull is built from a list of measured and predicted phases of these elements, in the same method. Most of those were relaxed by a learned potential and then loosely by DFT, which in a few left the potential's cell as it was.", "In our tests the cohesive energies of 22 transition metals missed by 0.4 eV per atom on average, and a compound carries its elements' errors in proportion.", "Without spin–orbit coupling, which lowers free atoms of Tl, Pb, Bi and Po, the cohesive energy is too high.", "The states at the Fermi level are averaged over about 0.1 eV.", "A label such as Bi1 counts that element's sites, in the structure's order.", "The formation energy is relative to rhombohedral Bi, fcc Cu and trigonal Te.", "Our list of phases has no other structure of this formula, so none was compared."], "values": {"formation_energy_eV_per_atom": -0.177, "energy_above_hull_meV_per_atom": 57, "cohesive_energy_eV_per_atom": 2.83, "band_gap_eV": 0.0, "states_at_fermi_level_per_eV_per_atom": 0.57, "unenhanced_sommerfeld_coefficient_mJ_per_K2_per_mol_of_atoms": 1.35, "density_g_per_cm3": 7.72, "volume_Å3_per_atom": 32.12, "magnetic_order": "none", "formation_energy_with_spin_orbit_eV_per_atom": -0.117, "band_gap_with_spin_orbit_eV": 0.0, "states_at_fermi_level_with_spin_orbit_per_eV_per_atom": 0.59, "dimensions_of_bonding": 2, "is_polar": false, "nearest_neighbours_Å": {"Cu–Te": 2.84, "Bi–Te": 3.04}, "neighbours": {"Bi1 and Bi2": "6 Te at 3.04 to 3.24 Å [BiTe₆ octahedron, angles 83 to 93°]", "Cu": "6 Te at 2.84 Å [CuTe₆ octahedron, angles 82 to 98°]", "Te1": "6 Bi at 3.24 Å", "Te2 and Te3": "3 Bi at 3.04 to 3.05 Å", "Te4": "3 Cu at 2.84 Å and 3 Bi at 3.21 Å"}, "lowest_mixture_of_other_formulas": [{"formula": "Bi2Te3", "space_group": "R-3m", "share_of_atoms": 0.833, "formation_energy_eV_per_atom": -0.268, "structure_is_from": "the Materials Project"}, {"formula": "CuTe", "space_group": "Pmmn", "share_of_atoms": 0.167, "formation_energy_eV_per_atom": -0.069, "structure_is_from": "the Materials Project"}], "energy_above_that_mixture_meV_per_atom": 57}, "structure": {"cell": {"a": 4.301, "c": 24.067}, "sites": [["Bi", "2d", "1/3", "2/3", 0.1424], ["Bi", "2d", "1/3", "2/3", 0.4134], ["Cu", "1a", 0, 0, 0], ["Te", "1b", 0, 0, 0.5], ["Te", "2c", 0, 0, 0.2162], ["Te", "2d", "1/3", "2/3", 0.6597], ["Te", "2d", "1/3", "2/3", 0.9424]], "relaxed_in": "r²SCAN+rVV10", "before_relaxation": {"source": "a calculated one from the Alexandria database", "space_group": "P-3m1", "cell": {"a": 4.356, "c": 24.295}, "sites": [["Bi", "2d", "1/3", "2/3", 0.1427], ["Bi", "2d", "1/3", "2/3", 0.4139], ["Cu", "1a", 0, 0, 0], ["Te", "1b", 0, 0, 0.5], ["Te", "2c", 0, 0, 0.2161], ["Te", "2d", "1/3", "2/3", 0.6591], ["Te", "2d", "1/3", "2/3", 0.9435]]}}, "notes_on_the_results": {"notes": ["Through its 6 Te, Bi1 shares edges with 6 Bi and 3 Cu, and corners with 3 Cu. Through its 6 Te, Bi2 shares edges with 9 Bi, and corners with 3 Bi (Bi–Te–Bi 180°). Through its 6 Te, Cu shares edges with 6 Bi and 6 Cu, and corners with 6 Bi.", "The strongest bonds, judged by their lengths, form layers, and the shortest contact between those is Te–Te at 3.88 Å.", "No lower state came from starting with parallel spins.", "Its Fermi level lies about 0.2 eV below a gap of about 0.7 eV, with 1 hole between them for every 12 atoms."]}, "run_times": {"relaxation_and_ground_state": ["The learned potential PET-MAD, first guess at the structure, which DFT may not use (12 atoms): 18 s on 4 vCPUs (AMD EPYC).", "r²SCAN+rVV10 single point, 2 runs (12 atoms): 17 s (144 k-points, light settings) and 24 s (27 k-points, spin-polarised) on 4 vCPUs (Intel Xeon).", "r²SCAN+rVV10 single point, 2 runs (12 atoms, 144 k-points, spin-polarised, light settings): 8 to 9 s each on 16 vCPUs (AMD EPYC).", "r²SCAN+rVV10 relaxation, 2 runs (12 atoms): 11 s (144 k-points, 7 steps) and 18 s (288 k-points, 6 steps) on 16 vCPUs (AMD EPYC).", "r²SCAN+rVV10 single point with band energies (12 atoms, 144 k-points, bands at 77 k-points): 14 s on 16 vCPUs (AMD EPYC).", "r²SCAN+rVV10 single point with density of states (12 atoms, 98 k-points, 784-point k-mesh for the density of states): 15 s on 16 vCPUs (AMD EPYC).", "r²SCAN+rVV10+SOC single point with density of states (12 atoms, 98 k-points, 784-point k-mesh for the density of states): 44 s on 16 vCPUs (AMD EPYC).", "Together these used 36 vCPU-minutes."]}}